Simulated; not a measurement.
{"property": "XPS core-level shifts at a defect", "host": "4H-SiC", "formula": "SiC", "space_group": "P6_3mc", "defect": "Al on a site of Si next to B on a site of Si", "symbol": "Al_Si–B_Si(0)", "charge": 0, "series": ["Core-level shifts of Al in 4H-SiC", "Core-level shifts of B in 4H-SiC", "Core-level shifts of the host's atoms around a guest on a site of Si next to B on a site of Si in 4H-SiC"], "method": "Every value is calculated by DFT, and not measured, in the plane-wave PAW program VASP 6.6.1. The cell has 160 sites, on a lattice from r²SCAN in our DFT code, with one mean-value k-point, a cutoff of 410 eV and the PAW files Al_GW, B_GW, C and Si_GW. The start is the lowest state of this charge in an earlier search of many sites, shapes and spins, in r²SCAN and HSE06. Its relaxation is in the meta-GGA r²SCAN, as a closed shell. That state's bonds, charges and core levels are used to choose at most three atoms, within 5.5 Å of the defect. On that structure, r²SCAN, the screened hybrid HSE06 and the GGA PBEsol give each one's binding energy as the difference of two total energies (ΔSCF), without and with a whole core hole. Its electron leaves the cell, the valence electrons relax, and the atoms and the other core electrons are held. The hole has no spin, and there is no spin–orbit coupling. Such an energy holds a constant of the PAW file, so only its shift is given, from a reference in the same supercell. Our own code aligns each cell with the perfect one by its far atoms' core levels, and takes out the potential of a charged defect's images, as Kumagai and Oba's point charges (Phys. Rev. B 89, 195205) in the crystal's calculated static permittivity. Bader charges are from critic2, with the smooth valence density summed in the whole density's basins, so they can differ from all-electron ones. The warm-ups start from neutral atoms' density, which in a charged cell draws a harmless warning from VASP's mixer (BRMIX).", "definitions": "A positive shift is to a higher binding energy. It's that between two peaks of one sample, with one Fermi level, in the limit of few defects. A defect that moves the Fermi level also moves all the peaks together, which isn't counted. A charged defect's own potential is counted, with no screening by free carriers or by a nearby defect of the other sign. The initial-state part is from the Kohn–Sham core level in the ground state, and the screening part is the rest, which is negative where the electrons screen the hole better than at the reference. The final state is the one that an SCF with a closed shell reached, and there are no satellites, widths or intensities. Few atoms lie beside a dilute defect, so a shift doesn't show that its peak could be seen. A small v is a vacancy.", "lab_check": "This method missed its lab check, whose mark was a mean miss of 25%. On 36 shifts of a host's atom with one or two known bonds changed, r²SCAN's mean miss was 0.63 eV, or 56% of the measured shifts' mean size (59% in HSE06 and 52% in PBEsol). Of the 34 that were measured at 0.3 eV or more, it gave 33 the right sign and 1 almost no shift, but it gave the smaller shift of Si–H in silicon the wrong sign. All are lines of O, C, Si, Ge or As, so no metal's line was checked, and none was measured at a lone defect in a bulk crystal. They are of the same bond at a surface, at an interface or in a film, where its strain, screening and charge differ. Our shift was too large in 13 of the 14 where our defect was charged (mostly O–H), and too small in 15 of the 22 where it was neutral. On 6 shifts between two forms of a guest, mostly in heavily doped or implanted samples, r²SCAN's mean miss was 2.55 eV (89%), with every sign right. Most of that miss is from two shifts in SiO₂ between forms of opposite charge, which it made about 2.5 times too large.", "known_error": "In our tests in r²SCAN, a cell about twice as large moved 35 shifts at 16 charged defects by a mean 0.02 eV (1.5% of their mean size) and at most 0.08, and 12 shifts at 6 neutral ones by a mean 0.04 eV (6%) and at most 0.15, at a deep defect in silicon. A cutoff of 600 eV with harder PAW files for the light elements moved 20 shifts by a mean 0.01 eV (0.7%). Like atoms' core levels in the perfect cells differ by up to 0.04 eV, and mostly by under 0.01, so a shift of under 0.1 eV means little. Searching 61 defects again, with three times the random moves, found a lower state at 7 of their 183 stable charges (4%).", "notes": ["In our tests on a few gas molecules, the frozen core of this PAW file for Al put two Al 2p shifts a mean 0.15 eV (12%) off all-electron ΔSCF's in PySCF.", "In our test on one pair of gas molecules, the frozen core of this PAW file for B made the B 1s shift 7% larger than all-electron ΔSCF's in PySCF."], "lines": [{"line": "Al 2p", "atom": "Al1", "which": "the defect's own Al", "neighbours_in_r²SCAN": "4 C at 1.97 to 2.05 Å", "Bader_charge_in_r²SCAN_e": 2.29, "against": "the line of Al_Si(-1) in the same crystal", "shift_eV": {"r²SCAN": 0.63, "HSE06": 0.68, "PBEsol": 0.6}, "agreement_between_methods": "The three methods agree on the sign. They span 0.08 eV, or 13% of their mean size.", "parts_in_r²SCAN_eV": {"initial_state": 0.78, "screening": -0.15}, "alignment_and_images_included_in_r²SCAN_eV": 0.24, "reference_sites_in_r²SCAN": [{"neighbours": "4 C at 1.97 to 1.98 Å", "Bader_charge_e": 2.29}]}, {"line": "B 1s", "atom": "B2", "which": "the defect's own B", "neighbours_in_r²SCAN": "3 C at 1.60 to 1.66 Å", "Bader_charge_in_r²SCAN_e": 1.75, "against": "the line of B_Si(-1) in the same crystal", "note": "With the hole the far atoms feel only part of the charge that they do of a hole in the perfect crystal (60% in r²SCAN and 57% in PBEsol). So some charge may have fallen towards that hole, or another final state may lie close by, and this shift is less sure.", "shift_eV": {"r²SCAN": 0.61, "HSE06": 0.74, "PBEsol": 0.52}, "agreement_between_methods": "The three methods agree on the sign. They span 0.22 eV, or 35% of their mean size.", "parts_in_r²SCAN_eV": {"initial_state": 0.63, "screening": -0.02}, "alignment_and_images_included_in_r²SCAN_eV": 0.3, "reference_sites_in_r²SCAN": [{"neighbours": "4 C at 1.77 to 1.78 Å", "Bader_charge_e": 1.7}]}, {"line": "C 1s", "atom": "C3", "which": "the C whose bonds the defect changes most, or one of several such, which is on or near a site of its own, 1.6 Å from the nearest part of the defect", "neighbours_in_r²SCAN": "1 B at 1.60 Å, 2 Si at 1.88 Å and 1 Al at 2.05 Å", "Bader_charge_in_r²SCAN_e": -2.56, "against": "the line of C on the same kind of site in the perfect crystal", "note": "With the hole the far atoms feel only part of the charge that they do of a hole in the perfect crystal (56% in r²SCAN and 53% in PBEsol). So some charge may have fallen towards that hole, or another final state may lie close by, and this shift is less sure.", "shift_eV": {"r²SCAN": -0.48, "HSE06": -0.4, "PBEsol": -0.47}, "shift_from_the_mean_line_of_all_its_sites_eV": {"r²SCAN": -0.5, "HSE06": -0.43, "PBEsol": -0.49}, "agreement_between_methods": "The three methods agree on the sign. They span 0.08 eV, or 18% of their mean size.", "parts_in_r²SCAN_eV": {"initial_state": -0.05, "screening": -0.43}, "alignment_and_images_included_in_r²SCAN_eV": -0.11, "reference_sites_in_r²SCAN": [{"is_this_atom's": true, "share": 0.5, "neighbours": "4 Si at 1.88 to 1.90 Å", "Bader_charge_e": -2.73, "shift_from_the_mean_eV": -0.03}, {"share": 0.5, "neighbours": "4 Si at 1.89 Å", "Bader_charge_e": -2.73, "shift_from_the_mean_eV": 0.03}]}], "structure_in_r²SCAN": {"shape": "One Al lies on a 4-fold site of Si, with 4 C at 1.97 to 2.05 Å. One B lies 0.38 Å from a 4-fold site of Si, with 3 C at 1.60 to 1.66 Å. Those two atoms are 3.17 Å apart. The site of Si that holds Al is of kind 1 of 2, which has 4 C at 1.88 to 1.89 Å in the perfect crystal. The site of Si that holds B is of kind 2 of 2, which has 4 C at 1.89 to 1.90 Å in the perfect crystal.", "largest_force_eV_per_Å": 0.02, "triplet_above_the_closed_shell_at_this_structure_and_k_point_eV": 0.27, "nearest_and_most_shifted_atoms": {"columns": "atom, x, y and z (Å from the defect's middle), Bader charge (e), and initial-state shift (eV; Al 2p, B 1s, C 1s and Si 2p) from its own site in the perfect crystal, or for one of the defect's own atoms from its reference", "rows": ["Al1 0.002 1.060 1.175 +2.29 +0.78", "B2 -0.002 -1.060 -1.175 +1.75 +0.63", "C3 0.000 -0.845 0.411 -2.56 -0.05", "C4 -1.431 -1.544 -1.875 -2.58 +0.20", "C5 1.430 -1.540 -1.876 -2.57 +0.26", "C6 1.623 2.012 0.583 -2.77 -0.61", "C7 -1.620 2.009 0.583 -2.76 -0.58", "C8 -0.001 1.071 3.169 -2.77 -0.62", "C9 0.001 1.252 -1.956 -2.10 +1.10", "Si10 1.524 -3.361 -1.274 +2.70 +0.09", "Si11 -1.527 -3.362 -1.275 +2.70 +0.05", "Si12 -1.537 -1.576 1.209 +2.72 -0.07", "Si13 1.539 -1.574 1.208 +2.72 -0.06", "Si14 1.579 1.973 -1.257 +2.74 -0.14", "Si15 -1.578 1.970 -1.257 +2.73 -0.11", "Si16 -1.511 -1.576 -3.772 +2.73 -0.05", "C17 1.540 3.768 -1.925 -2.66 +0.24", "C18 -1.539 3.771 -1.924 -2.65 +0.29"]}, "references": {"Al_Si(-1)": "One Al lies on a 4-fold site of Si, with 4 C at 1.97 to 1.98 Å. The site of Si that holds Al is of kind 2 of 2, which has 4 C at 1.89 to 1.90 Å in the perfect crystal.", "B_Si(-1)": "One B lies on a 4-fold site of Si, with 4 C at 1.77 to 1.78 Å. The site of Si that holds B is of kind 2 of 2, which has 4 C at 1.89 to 1.90 Å in the perfect crystal."}, "primitive_cell_Å": ["3.0779 0.0000 0.0000", "-1.5390 2.6655 0.0000", "0.0000 0.0000 10.0772"], "supercell_matrix": [[0, 4, 0], [2, -1, -1], [-5, -2, 0]], "nearest_image_Å": 12.3}, "run_times": ["r²SCAN relaxation in VASP, with core levels and a triplet's single point, 3 runs (160 atoms): 237 to 622 s each on 16 vCPUs (AMD EPYC, Intel Xeon).", "r²SCAN relaxation of the perfect cell in VASP, with core levels and Bader charges (160 atoms): 369 s on 16 vCPUs (AMD EPYC).", "r²SCAN single point in VASP, and its Bader charges in critic2, 4 runs (160 atoms): 174 to 369 s each on 16 vCPUs (AMD EPYC).", "r²SCAN single points without a core hole and with each, in VASP, from a semilocal warm-up, 4 runs (160 atoms): 347 to 752 s each on 16 vCPUs (AMD EPYC, Intel Xeon).", "HSE06 single point without a core hole, in VASP, from a semilocal warm-up, 4 runs (160 atoms): 400 to 800 s each on 16 vCPUs (AMD EPYC).", "HSE06 single point with a core hole, in VASP, from a semilocal warm-up, 7 runs (160 atoms): 515 to 755 s each on 16 vCPUs (AMD EPYC).", "PBEsol single points without a core hole and with each, in VASP, from a semilocal warm-up, 4 runs (160 atoms): 165 to 506 s each on 16 vCPUs (AMD EPYC, Intel Xeon).", "PBEsol single point without a core hole, in VASP, from a semilocal warm-up (160 atoms): 72 s on 16 vCPUs (AMD EPYC)."]}